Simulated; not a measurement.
{"material": "Au on AlGaAs₂(001)", "family": "semiconductors under one contact", "design": {"semiconductor": "AlGaAs2", "face": "(001)", "contact": "Au"}, "name": "Au on AlGaAs₂(001)", "semiconductor": "AlGaAs2", "semiconductor_face": "(001)", "contact": "Au", "contact_structure": "fcc", "contact_space_group": "Fm-3m", "spin": "none, so any magnetic order is left out", "terminating_element": null, "segregated_element": null, "method": "Periodic cells of alternating semiconductor and contact, each with two interfaces and its own orientation of the contact, which takes the strain. The learned potential PET-MAD chose each cell's endings and arrangement. Our DFT code then relaxed all but the semiconductor's middle in r²SCAN (PAW, 480 eV). A barrier joins r²SCAN's Fermi level to the bulk's HSE06 band edges through the electrostatic potential in that middle, with spin–orbit coupling in the valence edge. It and the interface energy are means of the cell's two interfaces. The interface energy is against the bulk semiconductor and the strained contact, whose strain energy is the learned potential's, at the chemical potentials given, which are in the middle of any range that is left free, and against the pure element for any added atoms. That with no reservoir has each cell at the potentials that favour it least, of those that the two crystals allow with the difference between the two mixed elements held as given. A relaxation has settled once its forces are under 0.12 eV/Å and the next step promises under 0.03 eV, or once they are under 0.35 eV/Å and two steps have gained under 0.03 eV.", "check_against_measurements": {"summary": "The calculated electron barriers were compared with 84 published values, for cleanly laid metals and a few silicides on 16 semiconductors, and their difference between two semiconductors under one contact was 0.42 eV off (root mean square), or 0.38 eV without two partly finished cases. Diamond, SiC, GaN and ZnO were then set aside, as their barriers had been 0.6 to 1.2 eV off in separate checks of changing the contact, and on the other eleven it was 0.30 eV off, against 0.58 eV for predicting none, with barriers that were 0.16 eV too low on average, and nearly 0.4 eV on ZnS, ZnTe and CdTe. The difference between two contacts on one III–V crystal was worse than predicting none, and so was that between two nitrides or other such compounds on Si or Ge. On Ge, counting a later comparison, six of the seven contacts that were calculated under 0.35 eV measure 0.49 to 0.60. The ordered alloys, InAs, GaSb, AlSb, AlP, BP, BAs, BeTe, CdSe, the polar faces of CdS, compound contacts on any of these but Si and Ge, hole barriers, interface energies and the effect of changing the face are unchecked.", "properties": {"electron barrier": {"bar": "missed, with an error in a change of 0.42 eV, against a bar of 0.40 and 1.50 for predicting no change, once two partly finished cases are counted", "least_change_taken_as_resolved": "0.45 eV"}}, "failed": {"a barrier's change between two contacts on one III–V crystal": "an error in a change of 0.22 eV, against a bar of 0.40 and 0.17 for predicting no change", "a barrier's change between two nitrides or other such compounds on Si or Ge": "an error in a change of 0.36 eV, against a bar of 0.40 and 0.26 for predicting no change"}}, "notes": ["arsenic's chemical potential is against its layers as r²SCAN relaxed them, which lie much further apart than in grey arsenic", "every interface is clean and at 0 K; the search lets the outer 3 to 4 Å of each crystal mix, which for a reactive metal can take up most or all of the contact, as that may be only 11 Å thick", "the search is short and can miss the lowest arrangement, and the barriers have no image lowering or band bending", "the k-mesh is shifted to leave out the zone's centre, so states at a band's very edge aren't sampled; a negative barrier means that the Fermi level lies in the band, and its size is rough", "VASP supplied the band edges' small steps from the k-mesh to the true extrema, and the spin–orbit shift", "the two mixed elements' chemical potentials differ as the energies of formation of AlAs and GaAs do, or as nearly as the contact allows", "AlGaAs₂ is an ordered crystal, which stands for the alloy with equal parts", "a parent compound's calculated gap is 0.2 to 0.4 eV too narrow, so this crystal's is probably narrower than the real alloy's"], "caution": "Some of these results are doubtful; see the notes after them.", "electron_barrier_eV": 1.11, "hole_barrier_eV": 0.63, "hse06_band_gap_eV": 1.74, "interface_energy_J_per_m2": 0.48, "interface_energy_with_no_reservoir_J_per_m2": 0.73, "values_are": "means over the cells", "cells_without_a_result": 0, "barrier_standard_error_eV": 0.07, "barrier_standard_error_is": "from the 0.14 eV by which such a contact's cells usually scatter", "chemical_potentials_against_the_elements_eV": {"Al": -0.79, "Ga": -0.45, "As": -0.45, "Au": 0.0}, "cells": [{"contact_face": "(100)", "contact_strains_percent": [-2.6, -2.6], "area_angstrom2": 64.5, "formula": "Al20As32Au56Ga16", "electron_barrier_eV": 1.16, "hole_barrier_eV": 0.58, "interface_energy_J_per_m2": 0.32, "k_mesh": [4, 4, 1], "largest_force_eV_per_angstrom": 0.05, "relaxation_settled": true, "thickest_mixed_layer_angstrom": 0.0, "contact_atoms": 56, "contact_atoms_over_3.6_angstrom_from_the_semiconductors": 40, "structure_from_the_learned_potential": {"lattice_angstrom": [[8.029, 0.0, 0.0], [0.0, 8.029, 0.0], [4.019, 3.991, 39.53]], "species": ["Au", "Au", "Au", "Au", "Au", "Au", "Au", "Au", "Au", "Au", "Au", "Au", "Au", "Au", "Au", "Au", "Al", "Al", "Al", "Al", "As", "As", "As", "As", "Ga", "Ga", "Ga", "Ga", "As", "As", "As", "As", "Al", "Al", "Al", "Al", "As", "As", "As", "As", "Ga", "Ga", "Ga", "Ga", "As", "As", "As", "As", "Al", "Al", "Al", "Al", "As", "As", "As", "As", "Ga", "Ga", "Ga", "Ga", "As", "As", "As", "As", "Al", "Al", "Al", "Al", "As", "As", "As", "As", "Ga", "Ga", "Ga", "Ga", "As", "As", "As", "As", "Al", "Al", "Al", "Al", "Au", "Au", "Au", "Au", "Au", "Au", "Au", "Au", "Au", "Au", "Au", "Au", "Au", "Au", "Au", "Au", "Au", "Au", "Au", "Au", "Au", "Au", "Au", "Au", "Au", "Au", "Au", "Au", "Au", "Au", "Au", "Au", "Au", "Au", "Au", "Au", "Au", "Au", "Au", "Au"], "cartesian_positions_angstrom": [[0.001, 0.008, -14.016], [4.016, 4.022, -14.016], [0.001, 4.022, -14.016], [4.016, 0.008, -14.015], [2.008, 2.015, -13.997], [6.022, 2.015, -13.996], [2.008, 6.03, -13.996], [6.022, 6.03, -13.996], [8.026, 2.013, -11.858], [8.026, 6.03, -11.858], [4.011, 2.015, -11.858], [4.011, 6.027, -11.858], [2.003, 4.02, -11.642], [2.005, 0.006, -11.642], [6.018, 0.006, -11.642], [6.02, 4.02, -11.642], [2.006, 6.027, -10.025], [2.006, 2.012, -10.025], [6.021, 2.012, -10.025], [6.021, 6.027, -10.025], [4.014, 2.01, -8.53], [-0.0, 2.01, -8.53], [4.014, 6.025, -8.53], [-0.0, 6.025, -8.53], [4.016, 8.033, -7.098], [4.016, 4.018, -7.098], [0.002, 8.033, -7.098], [0.002, 4.018, -7.098], [6.024, 0.0, -5.671], [6.024, 4.015, -5.671], [2.01, 0.0, -5.671], [2.01, 4.015, -5.671], [6.022, 6.022, -4.256], [6.022, 2.007, -4.256], [2.007, 6.022, -4.256], [2.007, 2.007, -4.256], [0.0, 6.022, -2.844], [0.0, 2.007, -2.844], [4.015, 6.022, -2.844], [4.015, 2.007, -2.844], [0.0, 0.0, -1.422], [0.0, 4.015, -1.422], [4.015, 0.0, -1.422], [4.015, 4.015, -1.422], [6.022, 0.0, 0.0], [6.022, 4.015, 0.0], [2.007, 0.0, 0.0], [2.007, 4.015, 0.0], [6.022, 6.022, 1.411], [6.022, 2.007, 1.411], [2.007, 6.022, 1.411], [2.007, 2.007, 1.411], [0.0, 6.022, 2.822], [0.0, 2.007, 2.822], [4.015, 6.022, 2.822], [4.015, 2.007, 2.822], [0.0, 0.0, 4.245], [0.0, 4.015, 4.245], [4.015, 0.0, 4.245], [4.015, 4.015, 4.245], [6.022, -0.004, 5.673], [6.022, 4.011, 5.673], [2.008, -0.004, 5.674], [2.008, 4.011, 5.674], [6.02, 6.018, 7.084], [6.02, 2.003, 7.084], [2.005, 2.004, 7.086], [2.006, 6.018, 7.087], [4.014, 6.014, 8.5], [4.014, 2.0, 8.499], [8.026, 2.0, 8.499], [8.026, 6.015, 8.5], [4.015, 8.022, 9.924], [4.015, 4.007, 9.924], [8.031, -0.007, 9.924], [8.031, 4.007, 9.924], [6.023, 3.999, 11.36], [6.023, 8.014, 11.36], [2.008, 3.999, 11.362], [2.008, 8.014, 11.362], [6.02, 6.008, 12.855], [2.005, 6.008, 12.856], [6.02, 1.993, 12.855], [2.005, 1.993, 12.856], [4.012, 1.993, 14.473], [8.026, 6.007, 14.473], [4.012, 6.007, 14.473], [8.026, 1.993, 14.473], [2.006, 8.016, 14.687], [6.02, 8.016, 14.688], [2.006, 4.001, 14.688], [6.02, 4.001, 14.688], [2.009, 1.994, 16.825], [2.009, 6.009, 16.825], [6.024, 1.994, 16.825], [6.024, 6.009, 16.825], [0.002, 8.015, 16.848], [4.016, 8.016, 16.848], [0.002, 4.001, 16.849], [4.016, 4.001, 16.849], [4.019, 1.993, 19.013], [2.011, 8.015, 19.005], [4.019, 6.008, 19.013], [2.011, 4.001, 19.006], [0.004, 1.993, 19.013], [6.026, 8.015, 19.006], [0.004, 6.008, 19.013], [6.026, 4.001, 19.006], [2.013, 1.993, 21.18], [0.005, 8.015, 21.18], [2.013, 6.007, 21.18], [0.005, 4.0, 21.18], [6.027, 1.993, 21.18], [4.02, 8.015, 21.18], [6.027, 6.007, 21.18], [4.02, 4.0, 21.18], [0.006, 1.992, 23.355], [6.028, 8.014, 23.348], [0.006, 6.007, 23.355], [6.028, 4.0, 23.348], [4.02, 1.992, 23.355], [2.013, 8.014, 23.348], [4.02, 6.007, 23.355], [2.013, 4.0, 23.348]]}, "structure_relaxed_in_r2scan": {"lattice_angstrom": [[8.029, 0.0, 0.0], [0.0, 8.029, 0.0], [4.02, 3.994, 39.672]], "species": ["Au", "Au", "Au", "Au", "Au", "Au", "Au", "Au", "Au", "Au", "Au", "Au", "Au", "Au", "Au", "Au", "Al", "Al", "Al", "Al", "As", "As", "As", "As", "Ga", "Ga", "Ga", "Ga", "As", "As", "As", "As", "Al", "Al", "Al", "Al", "As", "As", "As", "As", "Ga", "Ga", "Ga", "Ga", "As", "As", "As", "As", "Al", "Al", "Al", "Al", "As", "As", "As", "As", "Ga", "Ga", "Ga", "Ga", "As", "As", "As", "As", "Al", "Al", "Al", "Al", "As", "As", "As", "As", "Ga", "Ga", "Ga", "Ga", "As", "As", "As", "As", "Al", "Al", "Al", "Al", "Au", "Au", "Au", "Au", "Au", "Au", "Au", "Au", "Au", "Au", "Au", "Au", "Au", "Au", "Au", "Au", "Au", "Au", "Au", "Au", "Au", "Au", "Au", "Au", "Au", "Au", "Au", "Au", "Au", "Au", "Au", "Au", "Au", "Au", "Au", "Au", "Au", "Au", "Au", "Au"], "cartesian_positions_angstrom": [[-0.0, 0.005, -14.076], [4.015, 4.02, -14.076], [-0.0, 4.02, -14.075], [4.015, 0.005, -14.075], [2.007, 2.013, -14.024], [6.022, 2.013, -14.024], [2.007, 6.027, -14.024], [6.022, 6.027, -14.024], [8.029, 2.009, -11.91], [8.029, 6.025, -11.909], [4.014, 2.011, -11.909], [4.014, 6.024, -11.909], [2.006, 4.017, -11.594], [2.007, 0.002, -11.594], [6.021, 0.002, -11.594], [6.022, 4.017, -11.594], [2.007, 6.024, -10.014], [2.007, 2.009, -10.014], [6.022, 2.009, -10.014], [6.022, 6.024, -10.014], [4.014, 2.009, -8.524], [-0.0, 2.009, -8.524], [4.014, 6.024, -8.524], [-0.0, 6.024, -8.524], [4.015, 8.031, -7.097], [4.015, 4.016, -7.097], [0.0, 8.031, -7.097], [0.0, 4.016, -7.097], [6.022, 0.0, -5.672], [6.022, 4.015, -5.672], [2.007, 0.0, -5.672], [2.007, 4.015, -5.672], [6.022, 6.022, -4.256], [6.022, 2.007, -4.256], [2.007, 6.022, -4.256], [2.007, 2.007, -4.256], [0.0, 6.022, -2.844], [0.0, 2.007, -2.844], [4.015, 6.022, -2.844], [4.015, 2.007, -2.844], [0.0, 0.0, -1.422], [0.0, 4.015, -1.422], [4.015, 0.0, -1.422], [4.015, 4.015, -1.422], [6.022, 0.0, 0.0], [6.022, 4.015, 0.0], [2.007, 0.0, 0.0], [2.007, 4.015, 0.0], [6.022, 6.022, 1.411], [6.022, 2.007, 1.411], [2.007, 6.022, 1.411], [2.007, 2.007, 1.411], [0.0, 6.022, 2.822], [0.0, 2.007, 2.822], [4.015, 6.022, 2.822], [4.015, 2.007, 2.822], [0.0, 0.0, 4.245], [0.0, 4.015, 4.245], [4.015, 0.0, 4.245], [4.015, 4.015, 4.245], [6.022, -0.002, 5.662], [6.022, 4.012, 5.662], [2.007, -0.002, 5.662], [2.007, 4.012, 5.662], [6.022, 6.019, 7.078], [6.022, 2.004, 7.078], [2.007, 2.004, 7.078], [2.007, 6.019, 7.078], [4.014, 6.017, 8.489], [4.014, 2.002, 8.489], [8.029, 2.002, 8.489], [8.029, 6.017, 8.489], [4.013, 8.024, 9.91], [4.013, 4.009, 9.91], [8.028, -0.006, 9.91], [8.028, 4.009, 9.91], [6.021, 4.006, 11.332], [6.021, 8.021, 11.332], [2.006, 4.006, 11.332], [2.006, 8.021, 11.332], [6.02, 6.012, 12.819], [2.006, 6.012, 12.819], [6.02, 1.998, 12.819], [2.006, 1.998, 12.819], [4.013, 1.995, 14.397], [8.027, 6.01, 14.397], [4.013, 6.01, 14.397], [8.027, 1.995, 14.397], [2.005, 8.017, 14.703], [6.02, 8.017, 14.703], [2.005, 4.002, 14.703], [6.02, 4.002, 14.703], [2.009, 1.994, 16.812], [2.009, 6.009, 16.812], [6.024, 1.994, 16.812], [6.023, 6.009, 16.812], [0.001, 8.016, 16.862], [4.016, 8.017, 16.862], [0.001, 4.002, 16.862], [4.016, 4.002, 16.863], [4.018, 1.993, 19.035], [2.011, 8.015, 19.016], [4.018, 6.008, 19.035], [2.011, 4.001, 19.016], [0.003, 1.993, 19.035], [6.025, 8.015, 19.016], [0.003, 6.008, 19.035], [6.025, 4.001, 19.016], [2.012, 1.993, 21.222], [0.005, 8.015, 21.222], [2.012, 6.008, 21.222], [0.005, 4.0, 21.222], [6.027, 1.993, 21.222], [4.02, 8.015, 21.222], [6.027, 6.008, 21.222], [4.02, 4.0, 21.222], [0.006, 1.992, 23.432], [6.028, 8.014, 23.412], [0.006, 6.007, 23.432], [6.028, 4.0, 23.412], [4.02, 1.992, 23.432], [2.013, 8.014, 23.413], [4.02, 6.007, 23.432], [2.013, 4.0, 23.413]]}}, {"contact_face": "(110)", "contact_strains_percent": [3.2, -2.6], "area_angstrom2": 96.7, "formula": "Al30As48Au72Ga25", "electron_barrier_eV": 1.13, "hole_barrier_eV": 0.61, "interface_energy_J_per_m2": 0.52, "rough_electron_barriers_at_the_semiconductors_upper_and_lower_faces_from_the_field_in_its_middle_eV": [1.21, 1.05], "k_mesh": [4, 2, 1], "largest_force_eV_per_angstrom": 0.053, "relaxation_settled": true, "thickest_mixed_layer_angstrom": 0.0, "contact_atoms": 72, "contact_atoms_over_3.6_angstrom_from_the_semiconductors": 47, "structure_from_the_learned_potential": {"lattice_angstrom": [[8.029, 0.0, 0.0], [0.0, 12.044, 0.0], [1.991, 1.649, 37.954]], "species": ["Au", "Au", "Au", "Au", "Au", "Au", "Au", "Au", "Au", "Au", "Au", "Au", "Au", "Au", "Au", "Au", "Au", "Au", "Au", "Au", "Au", "Au", "Au", "Au", "Ga", "Al", "Al", "Al", "Al", "Al", "Al", "As", "As", "As", "As", "As", "As", "Ga", "Ga", "Ga", "Ga", "Ga", "Ga", "As", "As", "As", "As", "As", "As", "Al", "Al", "Al", "Al", "Al", "Al", "As", "As", "As", "As", "As", "As", "Ga", "Ga", "Ga", "Ga", "Ga", "Ga", "As", "As", "As", "As", "As", "As", "Al", "Al", "Al", "Al", "Al", "Al", "As", "As", "As", "As", "As", "As", "Ga", "Ga", "Ga", "Ga", "Ga", "Ga", "As", "As", "As", "As", "As", "As", "Al", "Al", "Al", "Al", "Al", "Al", "As", "As", "As", "As", "As", "As", "Ga", "Ga", "Ga", "Ga", "Ga", "Ga", "As", "As", "As", "As", "As", "As", "Al", "Al", "Al", "Al", "Al", "Al", "Au", "Au", "Au", "Au", "Au", "Au", "Au", "Au", "Au", "Au", "Au", "Au", "Au", "Au", "Au", "Au", "Au", "Au", "Au", "Au", "Au", "Au", "Au", "Au", "Au", "Au", "Au", "Au", "Au", "Au", "Au", "Au", "Au", "Au", "Au", "Au", "Au", "Au", "Au", "Au", "Au", "Au", "Au", "Au", "Au", "Au", "Au", "Au"], "cartesian_positions_angstrom": [[6.061, 6.464, -15.046], [1.988, 6.464, -15.045], [6.062, 9.594, -15.034], [1.987, 9.595, -15.034], [1.99, 0.563, -14.731], [6.059, 3.456, -14.741], [6.058, 0.563, -14.731], [1.991, 3.457, -14.74], [4.024, 8.03, -13.866], [0.01, 8.026, -13.567], [4.025, 4.94, -13.465], [4.024, 11.117, -13.454], [0.01, 5.038, -13.377], [0.01, 11.017, -13.365], [4.024, 2.01, -13.124], [0.01, 2.01, -13.104], [6.009, 6.602, -12.138], [2.039, 6.605, -12.135], [6.011, 9.445, -12.122], [2.038, 9.446, -12.123], [2.015, 3.712, -11.701], [6.039, 0.306, -11.698], [6.035, 3.71, -11.7], [2.017, 0.306, -11.699], [4.024, 8.02, -11.221], [2.008, 2.012, -9.922], [6.018, 5.491, -9.943], [2.015, 5.49, -9.942], [6.02, 2.011, -9.921], [6.012, 10.578, -9.938], [2.011, 10.578, -9.938], [0.001, 5.957, -8.585], [-0.003, 10.109, -8.585], [4.016, 5.956, -8.551], [4.011, 10.115, -8.546], [4.014, 2.012, -8.479], [-0.0, 2.011, -8.484], [0.001, 8.034, -7.192], [4.016, 8.034, -7.152], [0.003, 4.012, -7.065], [0.002, 0.012, -7.064], [4.018, 3.999, -7.041], [4.017, 0.028, -7.039], [6.03, 0.001, -5.644], [6.03, 4.015, -5.645], [6.031, 8.029, -5.722], [2.004, 0.001, -5.644], [2.005, 4.015, -5.645], [2.001, 8.029, -5.722], [6.022, 10.037, -4.256], [6.022, 2.007, -4.256], [6.022, 6.022, -4.256], [2.007, 10.037, -4.256], [2.007, 2.007, -4.256], [2.007, 6.022, -4.256], [0.0, 10.037, -2.844], [0.0, 2.007, -2.844], [0.0, 6.022, -2.844], [4.015, 10.037, -2.844], [4.015, 2.007, -2.844], [4.015, 6.022, -2.844], [0.0, 0.0, -1.422], [8.029, 4.015, -1.422], [8.029, 8.029, -1.422], [4.015, 12.044, -1.422], [4.015, 4.015, -1.422], [4.015, 8.029, -1.422], [6.022, 0.0, 0.0], [6.022, 4.015, 0.0], [6.022, 8.029, 0.0], [2.007, 0.0, 0.0], [2.007, 4.015, 0.0], [2.007, 8.029, 0.0], [6.022, 10.037, 1.411], [6.022, 2.007, 1.411], [6.022, 6.022, 1.411], [2.007, 10.037, 1.411], [2.007, 2.007, 1.411], [2.007, 6.022, 1.411], [0.0, 10.037, 2.822], [0.0, 2.007, 2.822], [0.0, 6.022, 2.822], [4.015, 10.037, 2.822], [4.015, 2.007, 2.822], [4.015, 6.022, 2.822], [0.0, 0.0, 4.245], [8.029, 4.015, 4.245], [8.029, 8.029, 4.245], [4.015, 12.044, 4.245], [4.015, 4.015, 4.245], [4.015, 8.029, 4.245], [6.023, -0.006, 5.668], [6.023, 4.01, 5.672], [6.023, 8.028, 5.663], [2.008, -0.006, 5.668], [2.008, 4.01, 5.672], [2.008, 8.028, 5.664], [6.021, 6.025, 7.079], [2.006, 6.025, 7.079], [6.021, 10.029, 7.082], [2.006, 10.029, 7.082], [6.022, 2.0, 7.084], [2.007, 2.0, 7.084], [8.028, 6.027, 8.491], [4.014, 6.027, 8.491], [8.029, 1.996, 8.495], [8.028, 10.022, 8.495], [4.013, 10.022, 8.495], [4.014, 1.996, 8.495], [0.003, 4.014, 9.906], [4.017, 4.014, 9.905], [8.031, 12.027, 9.919], [4.015, 12.026, 9.919], [4.013, 8.026, 9.929], [8.028, 8.026, 9.929], [6.024, 4.021, 11.328], [2.01, 4.02, 11.329], [2.008, 11.992, 11.358], [6.023, 11.992, 11.356], [6.02, 8.026, 11.401], [2.005, 8.025, 11.403], [2.004, 1.994, 12.739], [6.018, 1.995, 12.737], [6.013, 6.012, 12.849], [1.999, 6.011, 12.849], [2.001, 10.009, 12.919], [6.016, 10.01, 12.917], [8.019, 8.23, 14.044], [4.005, 8.231, 14.044], [8.023, 11.113, 14.135], [4.008, 11.113, 14.135], [8.02, 5.239, 14.18], [4.007, 5.24, 14.18], [4.011, 2.135, 14.224], [8.023, 2.136, 14.224], [1.999, 6.707, 15.57], [6.014, 6.708, 15.574], [6.017, 0.625, 15.593], [2.002, 0.628, 15.588], [2.003, 3.678, 15.604], [6.017, 3.678, 15.605], [1.998, 9.659, 15.619], [6.013, 9.659, 15.615], [4.004, 8.144, 17.099], [8.025, 8.144, 17.1], [4.011, 5.129, 17.145], [8.021, 5.129, 17.145], [4.003, 11.238, 17.119], [8.026, 11.238, 17.119], [8.021, 2.178, 17.157], [4.011, 2.178, 17.157], [6.015, 6.632, 18.573], [2.0, 6.622, 18.566], [6.014, 9.685, 18.497], [2.0, 9.685, 18.528], [6.015, 0.692, 18.615], [2.0, 0.703, 18.607], [6.016, 3.658, 18.655], [2.001, 3.658, 18.652], [3.992, 8.134, 20.011], [8.038, 8.134, 20.011], [3.992, 11.224, 20.028], [8.039, 11.224, 20.028], [4.013, 2.193, 20.158], [8.018, 2.193, 20.158], [4.013, 5.133, 20.142], [8.018, 5.133, 20.142], [2.002, 9.678, 21.449], [6.015, 9.678, 21.33], [2.001, 0.729, 21.569], [6.016, 0.709, 21.565], [2.001, 3.662, 21.684], [6.015, 3.662, 21.699], [2.001, 6.592, 21.548], [6.015, 6.61, 21.544]]}, "structure_relaxed_in_r2scan": {"lattice_angstrom": [[8.029, 0.0, 0.0], [0.0, 12.044, 0.0], [1.988, 1.674, 37.93]], "species": ["Au", "Au", "Au", "Au", "Au", "Au", "Au", "Au", "Au", "Au", "Au", "Au", "Au", "Au", "Au", "Au", "Au", "Au", "Au", "Au", "Au", "Au", "Au", "Au", "Ga", "Al", "Al", "Al", "Al", "Al", "Al", "As", "As", "As", "As", "As", "As", "Ga", "Ga", "Ga", "Ga", "Ga", "Ga", "As", "As", "As", "As", "As", "As", "Al", "Al", "Al", "Al", "Al", "Al", "As", "As", "As", "As", "As", "As", "Ga", "Ga", "Ga", "Ga", "Ga", "Ga", "As", "As", "As", "As", "As", "As", "Al", "Al", "Al", "Al", "Al", "Al", "As", "As", "As", "As", "As", "As", "Ga", "Ga", "Ga", "Ga", "Ga", "Ga", "As", "As", "As", "As", "As", "As", "Al", "Al", "Al", "Al", "Al", "Al", "As", "As", "As", "As", "As", "As", "Ga", "Ga", "Ga", "Ga", "Ga", "Ga", "As", "As", "As", "As", "As", "As", "Al", "Al", "Al", "Al", "Al", "Al", "Au", "Au", "Au", "Au", "Au", "Au", "Au", "Au", "Au", "Au", "Au", "Au", "Au", "Au", "Au", "Au", "Au", "Au", "Au", "Au", "Au", "Au", "Au", "Au", "Au", "Au", "Au", "Au", "Au", "Au", "Au", "Au", "Au", "Au", "Au", "Au", "Au", "Au", "Au", "Au", "Au", "Au", "Au", "Au", "Au", "Au", "Au", "Au"], "cartesian_positions_angstrom": [[6.057, 6.442, -15.049], [1.991, 6.442, -15.049], [6.065, 9.603, -15.042], [1.983, 9.603, -15.042], [1.986, 0.566, -14.7], [6.059, 3.439, -14.709], [6.061, 0.565, -14.7], [1.988, 3.438, -14.709], [4.024, 8.031, -13.889], [0.009, 8.021, -13.628], [4.023, 4.965, -13.482], [4.023, 11.086, -13.478], [0.008, 5.055, -13.4], [0.008, 10.998, -13.379], [4.022, 2.003, -13.12], [0.007, 2.011, -13.091], [5.993, 6.614, -12.137], [2.054, 6.614, -12.136], [5.989, 9.438, -12.133], [2.058, 9.437, -12.132], [2.012, 3.707, -11.704], [6.024, 0.307, -11.702], [6.03, 3.707, -11.704], [2.015, 0.307, -11.702], [4.025, 8.023, -11.134], [2.009, 2.005, -9.913], [6.014, 5.478, -9.944], [2.022, 5.478, -9.944], [6.027, 2.005, -9.912], [6.015, 10.58, -9.944], [2.018, 10.58, -9.944], [0.003, 5.956, -8.593], [0.002, 10.107, -8.589], [4.018, 5.934, -8.546], [4.016, 10.129, -8.546], [4.018, 2.011, -8.479], [0.003, 2.009, -8.479], [0.002, 8.031, -7.198], [4.016, 8.032, -7.165], [0.002, 4.013, -7.074], [0.002, 0.005, -7.073], [4.017, 3.987, -7.035], [4.016, 0.032, -7.037], [6.032, 0.001, -5.648], [6.033, 4.015, -5.648], [6.03, 8.03, -5.73], [2.0, 0.001, -5.649], [2.0, 4.015, -5.648], [2.002, 8.03, -5.73], [6.022, 10.037, -4.256], [6.022, 2.007, -4.256], [6.022, 6.022, -4.256], [2.007, 10.037, -4.256], [2.007, 2.007, -4.256], [2.007, 6.022, -4.256], [0.0, 10.037, -2.844], [0.0, 2.007, -2.844], [0.0, 6.022, -2.844], [4.015, 10.037, -2.844], [4.015, 2.007, -2.844], [4.015, 6.022, -2.844], [0.0, 0.0, -1.422], [8.029, 4.015, -1.422], [8.029, 8.029, -1.422], [4.015, 12.044, -1.422], [4.015, 4.015, -1.422], [4.015, 8.029, -1.422], [6.022, 0.0, 0.0], [6.022, 4.015, 0.0], [6.022, 8.029, 0.0], [2.007, 0.0, 0.0], [2.007, 4.015, 0.0], [2.007, 8.029, 0.0], [6.022, 10.037, 1.411], [6.022, 2.007, 1.411], [6.022, 6.022, 1.411], [2.007, 10.037, 1.411], [2.007, 2.007, 1.411], [2.007, 6.022, 1.411], [0.0, 10.037, 2.822], [0.0, 2.007, 2.822], [0.0, 6.022, 2.822], [4.015, 10.037, 2.822], [4.015, 2.007, 2.822], [4.015, 6.022, 2.822], [0.0, 0.0, 4.245], [8.029, 4.015, 4.245], [8.029, 8.029, 4.245], [4.015, 12.044, 4.245], [4.015, 4.015, 4.245], [4.015, 8.029, 4.245], [6.022, -0.007, 5.665], [6.022, 4.005, 5.668], [6.022, 8.025, 5.661], [2.007, -0.007, 5.665], [2.007, 4.005, 5.668], [2.007, 8.025, 5.661], [6.02, 6.018, 7.076], [2.005, 6.018, 7.076], [6.02, 10.026, 7.08], [2.005, 10.027, 7.08], [6.02, 1.995, 7.088], [2.005, 1.995, 7.088], [8.027, 6.012, 8.489], [4.012, 6.012, 8.489], [8.027, 1.987, 8.503], [8.027, 10.021, 8.496], [4.012, 10.021, 8.495], [4.012, 1.987, 8.503], [-0.003, 4.004, 9.912], [4.01, 4.004, 9.911], [8.025, 12.018, 9.928], [4.011, 12.018, 9.928], [4.01, 8.014, 9.912], [8.024, 8.014, 9.912], [6.018, 4.004, 11.329], [2.003, 4.003, 11.332], [2.003, 11.99, 11.365], [6.018, 11.991, 11.364], [6.017, 8.011, 11.372], [2.002, 8.008, 11.373], [2.001, 1.985, 12.775], [6.016, 1.986, 12.774], [6.015, 5.997, 12.821], [2.0, 5.996, 12.826], [1.999, 9.985, 12.886], [6.014, 9.988, 12.886], [8.025, 8.264, 14.011], [4.001, 8.264, 14.011], [8.028, 11.061, 14.148], [4.0, 11.061, 14.148], [8.02, 5.338, 14.212], [4.009, 5.338, 14.212], [4.008, 2.131, 14.254], [8.023, 2.132, 14.254], [1.999, 6.764, 15.603], [6.014, 6.763, 15.6], [6.014, 0.6, 15.577], [1.999, 0.607, 15.586], [2.0, 3.72, 15.584], [6.014, 3.71, 15.587], [1.998, 9.657, 15.661], [6.013, 9.658, 15.638], [4.005, 8.143, 17.14], [8.021, 8.143, 17.14], [4.013, 5.118, 17.176], [8.014, 5.118, 17.177], [4.005, 11.274, 17.145], [8.021, 11.274, 17.145], [8.019, 2.203, 17.173], [4.007, 2.203, 17.174], [6.013, 6.616, 18.588], [1.998, 6.606, 18.58], [6.012, 9.7, 18.49], [1.998, 9.703, 18.55], [6.012, 0.725, 18.611], [1.998, 0.737, 18.609], [6.013, 3.654, 18.673], [1.998, 3.663, 18.664], [3.992, 8.133, 20.014], [8.034, 8.134, 20.014], [3.992, 11.245, 20.018], [8.033, 11.245, 20.019], [4.016, 2.211, 20.171], [8.009, 2.211, 20.171], [4.016, 5.13, 20.15], [8.009, 5.13, 20.15], [1.998, 9.689, 21.423], [6.012, 9.687, 21.293], [1.998, 0.753, 21.56], [6.013, 0.707, 21.554], [1.997, 3.677, 21.696], [6.012, 3.672, 21.73], [1.998, 6.593, 21.539], [6.012, 6.625, 21.54]]}}, {"contact_face": "(110)", "contact_strains_percent": [3.2, -2.6], "area_angstrom2": 48.4, "formula": "Al15As24Au31Ga13", "electron_barrier_eV": 1.11, "hole_barrier_eV": 0.63, "interface_energy_J_per_m2": 0.52, "k_mesh": [6, 4, 1], "largest_force_eV_per_angstrom": 0.065, "relaxation_settled": true, "thickest_mixed_layer_angstrom": 2.7, "contact_atoms": 31, "contact_atoms_over_3.6_angstrom_from_the_semiconductors": 13, "structure_from_the_learned_potential": {"lattice_angstrom": [[4.015, 4.015, 0.0], [-8.029, 4.015, 0.0], [-2.539, -1.353, 36.481]], "species": ["Au", "Au", "Au", "Au", "Au", "Au", "Au", "Au", "Au", "Au", "Al", "Al", "Al", "As", "As", "As", "Ga", "Ga", "Ga", "As", "As", "As", "Al", "Al", "Al", "As", "As", "As", "Ga", "Ga", "Ga", "As", "As", "As", "Al", "Al", "Al", "As", "As", "As", "Ga", "Ga", "Ga", "As", "As", "As", "Al", "Al", "Al", "As", "As", "As", "Ga", "Ga", "Ga", "As", "As", "As", "Al", "Al", "Al", "Au", "Au", "Au", "Au", "Au", "Au", "Au", "Au", "Au", "Ga", "Au", "Au", "Au", "Au", "Au", "Au", "Au", "Au", "Au", "Au", "Au", "Au"], "cartesian_positions_angstrom": [[-3.537, 3.524, -13.97], [-1.546, 5.545, -13.961], [-0.334, 0.357, -13.914], [1.684, 2.352, -13.898], [-3.982, 6.001, -12.169], [-6.017, 4.024, -11.746], [-0.03, 2.084, -11.705], [0.023, 5.968, -11.68], [2.038, 4.035, -11.57], [-2.03, 4.0, -11.561], [-5.958, 5.974, -10.074], [-2.083, 6.085, -10.076], [-1.997, 2.007, -9.926], [-0.05, 6.041, -8.534], [-4.018, 6.029, -8.528], [0.054, 1.99, -8.523], [0.001, 4.018, -7.11], [-4.011, 4.022, -7.092], [-4.014, 8.027, -7.082], [-6.017, 4.014, -5.664], [2.002, 4.017, -5.67], [-2.001, 4.013, -5.672], [-2.007, 6.022, -4.256], [2.007, 2.007, -4.256], [-2.007, 2.007, -4.256], [0.0, 6.022, -2.844], [-4.015, 6.022, -2.844], [0.0, 2.007, -2.844], [-4.015, 4.015, -1.422], [0.0, 0.0, -1.422], [0.0, 4.015, -1.422], [-6.022, 4.015, 0.0], [2.007, 4.015, 0.0], [-2.007, 4.015, 0.0], [-2.007, 6.022, 1.411], [2.007, 2.007, 1.411], [-2.007, 2.007, 1.411], [0.0, 6.022, 2.822], [-4.015, 6.022, 2.822], [0.0, 2.007, 2.822], [-4.015, 4.015, 4.245], [0.0, 0.0, 4.245], [0.0, 4.015, 4.245], [-6.022, 4.013, 5.674], [2.008, 4.01, 5.672], [-2.007, 4.012, 5.674], [-2.008, 6.02, 7.085], [1.999, 2.006, 7.086], [-2.004, 2.002, 7.084], [-4.021, 6.027, 8.495], [0.005, 6.004, 8.496], [-0.003, 2.0, 8.513], [-4.015, 4.009, 9.894], [-4.009, 8.023, 9.944], [0.001, 4.006, 9.943], [-2.03, 4.019, 11.349], [-5.996, 3.973, 11.354], [2.011, 3.999, 11.391], [-5.996, 5.966, 12.843], [-2.065, 2.031, 12.839], [-2.01, 5.998, 12.896], [-0.029, 1.933, 14.364], [-4.022, 6.014, 14.493], [0.007, 5.995, 14.502], [-6.057, 4.038, 14.696], [1.934, 3.929, 14.712], [-1.947, 3.944, 14.716], [-2.011, 6.058, 16.7], [-3.982, 4.023, 16.714], [-0.896, 1.187, 16.908], [1.022, 3.082, 17.01], [-1.494, 3.627, 18.146], [-4.532, 6.611, 18.022], [0.534, 5.564, 18.102], [-6.456, 4.57, 18.065], [-1.953, 6.072, 19.628], [-1.018, 1.157, 19.729], [-3.966, 4.06, 19.627], [1.004, 3.154, 19.692], [-6.492, 4.608, 21.027], [-1.483, 3.613, 21.296], [-4.48, 6.616, 21.006], [0.54, 5.608, 21.314]]}, "structure_relaxed_in_r2scan": {"lattice_angstrom": [[4.015, 4.015, 0.0], [-8.029, 4.015, 0.0], [-2.574, -1.342, 36.416]], "species": ["Au", "Au", "Au", "Au", "Au", "Au", "Au", "Au", "Au", "Au", "Al", "Al", "Al", "As", "As", "As", "Ga", "Ga", "Ga", "As", "As", "As", "Al", "Al", "Al", "As", "As", "As", "Ga", "Ga", "Ga", "As", "As", "As", "Al", "Al", "Al", "As", "As", "As", "Ga", "Ga", "Ga", "As", "As", "As", "Al", "Al", "Al", "As", "As", "As", "Ga", "Ga", "Ga", "As", "As", "As", "Al", "Al", "Al", "Au", "Au", "Au", "Au", "Au", "Au", "Au", "Au", "Au", "Ga", "Au", "Au", "Au", "Au", "Au", "Au", "Au", "Au", "Au", "Au", "Au", "Au"], "cartesian_positions_angstrom": [[-3.573, 3.562, -13.976], [-1.573, 5.567, -13.965], [-0.301, 0.335, -13.93], [1.708, 2.338, -13.891], [-3.976, 5.995, -12.195], [-6.022, 4.026, -11.691], [-0.036, 2.092, -11.732], [0.032, 5.942, -11.725], [2.063, 4.013, -11.561], [-2.048, 4.005, -11.56], [-5.991, 5.968, -10.041], [-2.048, 6.089, -10.052], [-2.001, 1.992, -9.928], [-0.035, 6.038, -8.512], [-4.016, 6.026, -8.541], [0.034, 1.992, -8.5], [-0.001, 4.017, -7.096], [-4.016, 4.028, -7.091], [-4.015, 8.016, -7.082], [-6.02, 4.014, -5.666], [2.004, 4.016, -5.669], [-2.008, 4.014, -5.672], [-2.007, 6.022, -4.256], [2.007, 2.007, -4.256], [-2.007, 2.007, -4.256], [0.0, 6.022, -2.844], [-4.015, 6.022, -2.844], [0.0, 2.007, -2.844], [-4.015, 4.015, -1.422], [0.0, 0.0, -1.422], [0.0, 4.015, -1.422], [-6.022, 4.015, 0.0], [2.007, 4.015, 0.0], [-2.007, 4.015, 0.0], [-2.007, 6.022, 1.411], [2.007, 2.007, 1.411], [-2.007, 2.007, 1.411], [0.0, 6.022, 2.822], [-4.015, 6.022, 2.822], [0.0, 2.007, 2.822], [-4.015, 4.015, 4.245], [0.0, 0.0, 4.245], [0.0, 4.015, 4.245], [-6.021, 4.013, 5.669], [2.008, 4.011, 5.666], [-2.007, 4.01, 5.669], [-2.002, 6.018, 7.084], [2.005, 2.006, 7.087], [-2.0, 2.0, 7.086], [-4.013, 6.026, 8.492], [0.008, 6.003, 8.497], [0.002, 2.002, 8.512], [-4.01, 4.009, 9.89], [-4.007, 8.021, 9.936], [0.003, 4.006, 9.944], [-2.028, 4.024, 11.345], [-5.992, 3.993, 11.333], [2.017, 3.992, 11.374], [-5.977, 5.971, 12.835], [-2.066, 2.016, 12.811], [-2.0, 6.027, 12.847], [-0.034, 1.944, 14.349], [-3.99, 6.018, 14.454], [-0.005, 6.042, 14.435], [-6.072, 4.077, 14.787], [1.923, 3.944, 14.749], [-1.925, 3.966, 14.723], [-1.989, 6.039, 16.71], [-3.945, 3.986, 16.716], [-0.9, 1.165, 16.925], [1.041, 3.051, 17.009], [-1.486, 3.624, 18.152], [-4.501, 6.589, 17.993], [0.543, 5.542, 18.094], [-6.437, 4.564, 18.024], [-1.946, 6.067, 19.618], [-1.058, 1.203, 19.738], [-3.946, 4.03, 19.621], [0.978, 3.185, 19.672], [-6.52, 4.624, 20.933], [-1.517, 3.635, 21.365], [-4.508, 6.631, 20.927], [0.523, 5.618, 21.383]]}}, {"contact_face": "(100)", "contact_strains_percent": [-2.6, -2.6], "area_angstrom2": 80.6, "formula": "Al25As40Au70Ga20", "electron_barrier_eV": 1.03, "hole_barrier_eV": 0.71, "interface_energy_J_per_m2": 0.56, "k_mesh": [4, 4, 1], "largest_force_eV_per_angstrom": 0.028, "relaxation_settled": true, "thickest_mixed_layer_angstrom": 0.0, "contact_atoms": 70, "contact_atoms_over_3.6_angstrom_from_the_semiconductors": 50, "structure_from_the_learned_potential": {"lattice_angstrom": [[4.015, 8.029, 0.0], [-8.029, 4.015, 0.0], [-3.639, 0.734, 39.782]], "species": ["Au", "Au", "Au", "Au", "Au", "Au", "Au", "Au", "Au", "Au", "Au", "Au", "Au", "Au", "Au", "Au", "Au", "Au", "Au", "Au", "Al", "Al", "Al", "Al", "Al", "As", "As", "As", "As", "As", "Ga", "Ga", "Ga", "Ga", "Ga", "As", "As", "As", "As", "As", "Al", "Al", "Al", "Al", "Al", "As", "As", "As", "As", "As", "Ga", "Ga", "Ga", "Ga", "Ga", "As", "As", "As", "As", "As", "Al", "Al", "Al", "Al", "Al", "As", "As", "As", "As", "As", "Ga", "Ga", "Ga", "Ga", "Ga", "As", "As", "As", "As", "As", "Al", "Al", "Al", "Al", "Al", "As", "As", "As", "As", "As", "Ga", "Ga", "Ga", "Ga", "Ga", "As", "As", "As", "As", "As", "Al", "Al", "Al", "Al", "Al", "Au", "Au", "Au", "Au", "Au", "Au", "Au", "Au", "Au", "Au", "Au", "Au", "Au", "Au", "Au", "Au", "Au", "Au", "Au", "Au", "Au", "Au", "Au", "Au", "Au", "Au", "Au", "Au", "Au", "Au", "Au", "Au", "Au", "Au", "Au", "Au", "Au", "Au", "Au", "Au", "Au", "Au", "Au", "Au", "Au", "Au", "Au", "Au", "Au", "Au"], "cartesian_positions_angstrom": [[-6.63, 3.847, -14.231], [2.624, 8.206, -14.229], [-3.748, 3.471, -14.175], [-0.256, 8.583, -14.175], [-6.177, 6.643, -14.156], [2.168, 5.405, -14.153], [-3.072, 9.028, -14.106], [-0.934, 3.022, -14.104], [-0.647, 5.783, -13.958], [-3.362, 6.268, -13.952], [-1.387, 10.399, -12.145], [-2.63, 1.655, -12.143], [-4.978, 5.052, -11.955], [0.957, 7.003, -11.954], [-4.224, 10.689, -11.921], [0.206, 1.37, -11.909], [-2.166, 4.416, -11.652], [-1.853, 7.642, -11.654], [-4.652, 7.898, -11.659], [0.635, 4.16, -11.653], [2.08, 5.731, -10.106], [-6.087, 6.328, -10.105], [-1.996, 2.481, -9.94], [-2.022, 9.577, -9.94], [-2.007, 6.031, -9.798], [-4.016, 2.011, -8.557], [-4.018, 9.984, -8.544], [0.005, 2.068, -8.55], [0.094, 6.017, -8.518], [-4.106, 6.037, -8.515], [-4.014, 12.049, -7.158], [0.066, 8.039, -7.106], [-4.077, 4.015, -7.106], [0.002, 4.043, -7.053], [-4.013, 8.009, -7.05], [-6.056, 4.015, -5.674], [2.009, 4.015, -5.639], [2.044, 8.03, -5.673], [-2.041, 4.016, -5.679], [-1.969, 8.029, -5.678], [-2.007, 10.037, -4.256], [-6.022, 6.022, -4.256], [2.007, 6.022, -4.256], [-2.007, 2.007, -4.256], [-2.007, 6.022, -4.256], [0.0, 10.037, -2.844], [-4.015, 6.022, -2.844], [-4.015, 10.037, -2.844], [0.0, 2.007, -2.844], [0.0, 6.022, -2.844], [-4.015, 4.015, -1.422], [-4.015, 8.029, -1.422], [0.0, 0.0, -1.422], [0.0, 4.015, -1.422], [0.0, 8.029, -1.422], [-6.022, 4.015, 0.0], [2.007, 4.015, 0.0], [2.007, 8.029, 0.0], [-2.007, 4.015, 0.0], [-2.007, 8.029, 0.0], [-2.007, 10.037, 1.411], [-6.022, 6.022, 1.411], [2.007, 6.022, 1.411], [-2.007, 2.007, 1.411], [-2.007, 6.022, 1.411], [0.0, 10.037, 2.822], [-4.015, 6.022, 2.822], [-4.015, 10.037, 2.822], [0.0, 2.007, 2.822], [0.0, 6.022, 2.822], [-4.015, 4.015, 4.245], [-4.015, 8.029, 4.245], [0.0, 0.0, 4.245], [0.0, 4.015, 4.245], [0.0, 8.029, 4.245], [-6.022, 4.011, 5.677], [2.006, 4.003, 5.665], [2.01, 8.028, 5.671], [-2.009, 4.007, 5.671], [-2.005, 8.033, 5.664], [-2.019, 6.025, 7.064], [2.017, 6.01, 7.066], [-1.996, 10.031, 7.09], [-6.036, 6.02, 7.09], [-2.01, 2.002, 7.092], [-0.003, 6.013, 8.445], [-4.02, 6.052, 8.495], [-4.011, 9.991, 8.498], [-0.006, 1.964, 8.515], [-4.012, 2.032, 8.516], [-0.026, 4.017, 9.871], [0.023, 8.007, 9.875], [-4.018, 4.075, 9.929], [-4.012, 11.968, 9.934], [-4.012, 8.02, 9.981], [-1.997, 4.092, 11.342], [1.994, 7.914, 11.343], [1.947, 3.999, 11.37], [-1.949, 8.006, 11.376], [-6.019, 4.011, 11.381], [-2.018, 1.989, 12.616], [-1.528, 10.018, 12.746], [-6.498, 6.027, 12.778], [1.691, 5.927, 12.926], [-1.714, 6.066, 12.937], [-0.157, 4.583, 14.476], [-3.624, 2.102, 14.481], [-0.415, 1.785, 14.479], [0.124, 7.326, 14.504], [-5.404, 8.16, 14.727], [-2.677, 7.746, 14.762], [-2.997, 4.911, 14.772], [2.978, 6.996, 14.784], [-2.375, 10.574, 14.962], [-5.685, 5.322, 14.969], [1.758, 8.608, 16.777], [-1.781, 3.297, 16.779], [0.981, 3.004, 16.937], [-1.005, 8.898, 16.93], [1.376, 5.79, 16.978], [-1.405, 6.109, 16.982], [-7.488, 4.2, 17.002], [-4.578, 3.683, 17.001], [-3.857, 9.351, 17.054], [-4.208, 6.562, 17.058], [-2.212, 10.568, 19.147], [-2.62, 7.752, 19.172], [-3.019, 4.921, 19.138], [-3.404, 2.111, 19.083], [2.993, 6.98, 19.14], [-5.448, 8.169, 19.179], [-5.841, 5.353, 19.153], [0.193, 7.355, 19.113], [-0.223, 4.544, 19.118], [-0.626, 1.759, 19.09], [-3.837, 9.368, 21.33], [-4.242, 6.552, 21.336], [-4.623, 3.741, 21.298], [-1.016, 8.958, 21.287], [1.38, 5.755, 21.311], [0.985, 2.95, 21.319], [-7.436, 4.159, 21.304], [-1.431, 6.143, 21.303], [-1.816, 3.337, 21.282], [1.797, 8.564, 21.272], [-5.469, 8.15, 23.524], [-5.818, 5.37, 23.515], [-2.221, 10.582, 23.463], [-2.658, 7.751, 23.476], [-0.223, 4.543, 23.489], [-0.595, 1.748, 23.463], [2.992, 6.956, 23.465], [-3.035, 4.951, 23.489], [-3.422, 2.148, 23.431], [0.174, 7.349, 23.438]]}, "structure_relaxed_in_r2scan": {"lattice_angstrom": [[4.015, 8.029, 0.0], [-8.029, 4.015, 0.0], [-3.608, 0.717, 39.863]], "species": ["Au", "Au", "Au", "Au", "Au", "Au", "Au", "Au", "Au", "Au", "Au", "Au", "Au", "Au", "Au", "Au", "Au", "Au", "Au", "Au", "Al", "Al", "Al", "Al", "Al", "As", "As", "As", "As", "As", "Ga", "Ga", "Ga", "Ga", "Ga", "As", "As", "As", "As", "As", "Al", "Al", "Al", "Al", "Al", "As", "As", "As", "As", "As", "Ga", "Ga", "Ga", "Ga", "Ga", "As", "As", "As", "As", "As", "Al", "Al", "Al", "Al", "Al", "As", "As", "As", "As", "As", "Ga", "Ga", "Ga", "Ga", "Ga", "As", "As", "As", "As", "As", "Al", "Al", "Al", "Al", "Al", "As", "As", "As", "As", "As", "Ga", "Ga", "Ga", "Ga", "Ga", "As", "As", "As", "As", "As", "Al", "Al", "Al", "Al", "Al", "Au", "Au", "Au", "Au", "Au", "Au", "Au", "Au", "Au", "Au", "Au", "Au", "Au", "Au", "Au", "Au", "Au", "Au", "Au", "Au", "Au", "Au", "Au", "Au", "Au", "Au", "Au", "Au", "Au", "Au", "Au", "Au", "Au", "Au", "Au", "Au", "Au", "Au", "Au", "Au", "Au", "Au", "Au", "Au", "Au", "Au", "Au", "Au", "Au", "Au"], "cartesian_positions_angstrom": [[-6.639, 3.845, -14.292], [2.617, 8.215, -14.28], [-3.767, 3.474, -14.216], [-0.257, 8.593, -14.205], [-6.175, 6.635, -14.2], [2.154, 5.411, -14.191], [-3.094, 9.036, -14.13], [-0.932, 3.023, -14.147], [-0.649, 5.791, -13.968], [-3.376, 6.268, -13.954], [-1.414, 10.401, -12.153], [-2.603, 1.654, -12.151], [-4.999, 5.044, -11.952], [0.978, 7.004, -11.948], [-4.235, 10.696, -11.923], [0.224, 1.379, -11.916], [-2.156, 4.412, -11.637], [-1.857, 7.632, -11.639], [-4.664, 7.9, -11.644], [0.654, 4.16, -11.69], [2.061, 5.727, -10.066], [-6.053, 6.327, -10.059], [-2.007, 2.508, -9.926], [-2.009, 9.551, -9.93], [-2.002, 6.017, -9.78], [-4.014, 2.005, -8.539], [-4.011, 9.98, -8.539], [0.004, 2.065, -8.55], [0.094, 6.004, -8.486], [-4.096, 6.037, -8.481], [-4.011, 12.046, -7.155], [0.072, 8.035, -7.093], [-4.081, 4.006, -7.091], [0.004, 4.031, -7.042], [-4.015, 8.016, -7.038], [-6.061, 4.013, -5.671], [2.008, 4.014, -5.635], [2.051, 8.031, -5.672], [-2.042, 4.012, -5.679], [-1.968, 8.03, -5.679], [-2.007, 10.037, -4.256], [-6.022, 6.022, -4.256], [2.007, 6.022, -4.256], [-2.007, 2.007, -4.256], [-2.007, 6.022, -4.256], [0.0, 10.037, -2.844], [-4.015, 6.022, -2.844], [-4.015, 10.037, -2.844], [0.0, 2.007, -2.844], [0.0, 6.022, -2.844], [-4.015, 4.015, -1.422], [-4.015, 8.029, -1.422], [0.0, 0.0, -1.422], [0.0, 4.015, -1.422], [0.0, 8.029, -1.422], [-6.022, 4.015, 0.0], [2.007, 4.015, 0.0], [2.007, 8.029, 0.0], [-2.007, 4.015, 0.0], [-2.007, 8.029, 0.0], [-2.007, 10.037, 1.411], [-6.022, 6.022, 1.411], [2.007, 6.022, 1.411], [-2.007, 2.007, 1.411], [-2.007, 6.022, 1.411], [0.0, 10.037, 2.822], [-4.015, 6.022, 2.822], [-4.015, 10.037, 2.822], [0.0, 2.007, 2.822], [0.0, 6.022, 2.822], [-4.015, 4.015, 4.245], [-4.015, 8.029, 4.245], [0.0, 0.0, 4.245], [0.0, 4.015, 4.245], [0.0, 8.029, 4.245], [-6.023, 4.011, 5.67], [2.005, 4.004, 5.658], [2.01, 8.03, 5.664], [-2.01, 4.007, 5.664], [-2.006, 8.034, 5.657], [-2.021, 6.025, 7.056], [2.018, 6.012, 7.058], [-1.997, 10.031, 7.084], [-6.037, 6.02, 7.084], [-2.01, 2.003, 7.088], [-0.003, 6.016, 8.43], [-4.021, 6.061, 8.485], [-4.011, 9.986, 8.489], [-0.007, 1.963, 8.509], [-4.014, 2.037, 8.508], [-0.024, 4.021, 9.849], [0.011, 8.008, 9.851], [-4.027, 4.084, 9.909], [-4.012, 11.962, 9.915], [-4.015, 8.021, 9.974], [-1.996, 4.091, 11.299], [1.981, 7.924, 11.298], [1.941, 4.005, 11.352], [-1.948, 8.015, 11.361], [-6.024, 4.016, 11.356], [-2.011, 1.99, 12.59], [-1.51, 10.032, 12.729], [-6.533, 6.024, 12.748], [1.695, 5.96, 12.874], [-1.723, 6.05, 12.883], [-0.158, 4.62, 14.472], [-3.623, 2.114, 14.449], [-0.414, 1.811, 14.453], [0.121, 7.334, 14.501], [-5.409, 8.174, 14.702], [-2.687, 7.736, 14.742], [-3.006, 4.933, 14.748], [2.979, 6.984, 14.762], [-2.383, 10.559, 14.955], [-5.687, 5.356, 14.955], [1.761, 8.604, 16.776], [-1.787, 3.305, 16.764], [0.981, 3.018, 16.945], [-1.016, 8.887, 16.934], [1.381, 5.798, 16.985], [-1.417, 6.102, 16.995], [-7.488, 4.195, 17.017], [-4.589, 3.696, 17.004], [-3.855, 9.354, 17.088], [-4.219, 6.567, 17.09], [-2.212, 10.577, 19.161], [-2.615, 7.75, 19.19], [-3.018, 4.913, 19.15], [-3.407, 2.115, 19.075], [2.989, 6.983, 19.158], [-5.452, 8.16, 19.2], [-5.846, 5.354, 19.167], [0.194, 7.359, 19.123], [-0.222, 4.538, 19.137], [-0.634, 1.764, 19.086], [-3.837, 9.363, 21.358], [-4.234, 6.547, 21.374], [-4.624, 3.743, 21.316], [-1.017, 8.96, 21.301], [1.39, 5.75, 21.336], [0.99, 2.936, 21.346], [-7.438, 4.153, 21.328], [-1.425, 6.143, 21.331], [-1.815, 3.337, 21.297], [1.804, 8.57, 21.286], [-5.463, 8.136, 23.581], [-5.81, 5.362, 23.56], [-2.213, 10.574, 23.494], [-2.65, 7.746, 23.519], [-0.207, 4.535, 23.518], [-0.579, 1.742, 23.491], [3.003, 6.941, 23.503], [-3.028, 4.947, 23.523], [-3.412, 2.147, 23.455], [0.188, 7.341, 23.465]]}}], "notes_on_the_results": {"notes": ["in 1 of its 4 cells the two crystals have mixed, so the interface isn't abrupt: the barrier there is that of the mixed layer found, and not of the contact's own crystal and face, and the interface energy includes the heat of that reaction, as far as this thin cell and short search let it go", "the search could add or remove atoms at the chemical potentials given, as if from a reservoir, and the interface energy includes what that gained; had the two crystals been their only source, with pure elements left over or the alloy's proportions shifted, the same cells would give 0.73 J/m², or less if those elements reacted in turn", "along (001) this ordered alloy is a stack of pure planes, and the search tried only three of each face's four endings, so which parent compound's layer meets the contact, and a surplus of up to a plane, may come from that limit or from only a slight preference"]}, "run_times": ["structure search with the learned potential PET-MAD, 5 runs (83 to 175 atoms): 336 to 772 s each on 16 vCPUs (AMD EPYC, Intel Xeon).", "r²SCAN relaxation in our DFT code, 4 runs (83 to 175 atoms): 123 to 388 s each on 16 vCPUs (AMD EPYC, Intel Xeon).", "r²SCAN single point in our DFT code (124 atoms): 969 s on 16 vCPUs (Intel Xeon).", "r²SCAN single point in our DFT code, 2 runs (155 to 175 atoms): 262 to 322 s each on 60 vCPUs (AMD EPYC).", "r²SCAN single point in our DFT code (83 atoms): 150 s on 16 vCPUs (Intel Xeon)."]}